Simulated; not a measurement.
{"formula": "Nb6Co16Ge7", "space_group": "Fm-3m", "property": "electric field gradients and quadrupole couplings", "method": {"name": "r²SCAN", "program": "dft", "known_error": "In our tests on 74 crystals, none a known magnet or with a U, 83 quadrupole couplings lay typically 10% from the measured ones, but small ones can be far off, and in four salts with nearly degenerate d orbitals Fe's Mössbauer splittings were mostly 1.6 to 3 times too large."}, "notes": ["The gradients are for atoms at rest. Vzz is the tensor's principal value of largest size. A coupling is the size of eQVzz/h, for the isotope's tabulated quadrupole moment Q (Stone, IAEA, INDC(NDS)-0833, 2021). A site's number counts its element's sites in the structure's order.", "The gradients are those of the magnetic state, whose order, uneven filling of the orbitals or slight distortion can give a site a gradient or an asymmetry that the structure's symmetry forbids. Where it makes a site's atoms differ, the largest is given. An NQR line leaves out the hyperfine field of that order, which would split it.", "The remaining notes are on the crystal's structure and ground state.", "r²SCAN puts the magnetic metals Cr, Fe and Co too low in energy beside many of their compounds, so one that has been made can seem unstable, most of all where that element is among its competing phases.", "r²SCAN can give a metal moments that are too large, or that the real one lacks, and can choose the wrong order."], "values": {"sites": {"Nb": {"Vzz_1e21_V_per_m2": 1.62, "asymmetry": 0.0, "Vzz_axis": "along ⟨100⟩", "isotope": "93Nb", "quadrupole_coupling_size_MHz": 12.5, "highest_NQR_line_MHz": 2.09}, "Co1": {"Vzz_1e21_V_per_m2": -0.41, "asymmetry": 0.0, "isotope": "59Co", "quadrupole_coupling_size_MHz": 4.12, "highest_NQR_line_MHz": 0.883}, "Co2": {"Vzz_1e21_V_per_m2": 0.72, "asymmetry": 0.0, "isotope": "59Co", "quadrupole_coupling_size_MHz": 7.34, "highest_NQR_line_MHz": 1.57}, "Ge1": {"Vzz_1e21_V_per_m2": 0.0}, "Ge2": {"Vzz_1e21_V_per_m2": -7.15, "asymmetry": 0.63, "isotope": "73Ge", "quadrupole_coupling_size_MHz": 33.9, "highest_NQR_line_MHz": 5.46}}}, "structure": {"cell": {"a": 11.364}, "sites": [["Nb", "24e", 0.2977, 0, 0], ["Co", "32f", 0.1191, 0.1191, 0.1191], ["Co", "32f", 0.3289, 0.3289, 0.3289], ["Ge", "4a", 0, 0, 0], ["Ge", "24d", 0, 0.25, 0.25]], "relaxed_in": "r²SCAN", "starting_structure": "a calculated one from the Materials Project"}, "ground_state": {"method": "r²SCAN", "program": "dft", "energy_above_hull_meV_per_atom": 111, "magnetic_order": "antiferromagnetic"}, "notes_on_the_results": {"notes": ["Among the atoms of Nb, Vzz lies along 3 different directions.", "By Löwdin's projections, Nb's d orbitals hold 4.29 electrons, and dxy + dx²−y² − (dxz + dyz)/2 − dz² is −0.05, with z along the axis of Vzz. These counts move charge from anions to cations, so they compare only between sites with like neighbours, and to about 0.03 electron. A positive imbalance makes Vzz more positive, but uneven p orbitals, which aren't counted, often outweigh it.", "At Co1, Co2 and Ge2, a coarser mesh of k-points may change the gradient by up to a quarter, or by 0.04 × 10²¹ V/m² where it is small."]}, "run_times": {"this_property": ["r²SCAN single point with electric field gradients, 2 runs (29 atoms, spin-polarised): 62 s (5×5×5 k-mesh) and 2.1 min (7×7×7 k-mesh) on 16 vCPUs (AMD EPYC).", "r²SCAN single point (29 atoms, 6×6×6 k-mesh, spin-polarised): 1.9 min on 16 vCPUs (AMD EPYC).", "Together these used 81 vCPU-minutes."]}}